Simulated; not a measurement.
{"formula": "Sr2Au3ZnIn4", "space_group": "P-4m2", "property": "Bader charges", "method": {"name": "r²SCAN, with Bader's analysis of the density", "program": "our DFT code", "known_error": "In our tests on over 100 crystals, our DFT code's and VASP's mean charges of an element differed by 0.01 e in the median, and by about 0.3 e at most, in perchlorates, where our DFT code's match a calculation with all the electrons."}, "notes": ["Sites are numbered by element in the order of the structure's list, and are given only where an element's atoms differ by 0.05 e or more.", "A Bader charge is not an oxidation state: in a salt it's usually smaller, and in an alloy it also counts how the atoms share the space.", "Our own script averages the atoms' charges, and gives any maximum of the density on a bond between two like atoms of a non-metal or metalloid to those atoms.", "Electrons between the atoms, as in an electride, count as an atom's unless the density has a maximum there.", "The values leave out spin–orbit coupling."], "structure": {"cell": {"a": 4.618, "c": 11.572}, "sites": [["Sr", "2g", 0, 0.5, 0.2446], ["Au", "1a", 0, 0, 0], ["Au", "2g", 0, 0.5, 0.6382], ["Zn", "1b", 0.5, 0.5, 0], ["In", "1c", 0.5, 0.5, 0.5], ["In", "1d", 0, 0, 0.5], ["In", "2g", 0, 0.5, 0.8724]], "relaxed_in": "r²SCAN", "starting_structure": "a calculated one from the Alexandria database"}, "values": {"mean_charges_e": {"Sr": 1.44, "Au": -1.19, "Zn": -0.16, "In": 0.21}, "charges_of_unlike_sites_e": {"Au1": -1.05, "Au2": -1.26, "In1": 0.34, "In2": 0.34, "In3": 0.08}, "mean_basin_volumes_Å3": {"Sr": 20.5, "Au": 30.2, "Zn": 20.4, "In": 23.7}}, "ground_state": {"method": "r²SCAN", "program": "our DFT code", "energy_above_hull_meV_per_atom": 33, "magnetic_order": "none"}, "run_times": {"this_property": ["Our DFT code, r²SCAN single point with Bader charges (10 atoms, 384 k-points): 50 s on 4 vCPUs (AMD EPYC)."]}}